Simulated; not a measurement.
{"material": "amorphous Hf₇₀Ba₃₀ oxide", "nominal_atomic_percent": {"Ba": 11.11, "Hf": 25.93, "O": 62.96}, "how_its_cells_were_made": "The learned potential PET-MAD-S 1.6 cooled 6 melts of about 100 atoms (starting temperature 4400 to 4500 K) at 96 to 99 K/ps, with its pressure corrected to DFT's, to 45% of their starting temperature, and then to 300 K in a few ps. VASP, in r²SCAN+rVV10 without spin, then relaxed each glass's atoms and volume at 0 K. Springs kept the hot anions from pairing. So fast a quench leaves more disorder than a real glass has, and the composition may really crystallise or unmix.", "cell": "Number 3 of 6. One cell's values scatter about the glass's.", "atoms_in_the_cell": {"Ba": 11, "Hf": 26, "O": 63}, "structure": {"method": "A learned potential's quench, last relaxed in r²SCAN+rVV10 by our DFT code.", "cubic_cell_side_angstrom": 11.584, "positions_angstrom": {"Ba": [[4.28, 6.62, 10.43], [0.34, 8.62, 10.86], [8.26, 10.88, 9.31], [6.67, 2.27, 4.45], [7.4, 10.3, 5.49], [4.22, 2.8, 0.91], [2.23, 3.26, 8.77], [4.54, 9.83, 7.93], [3.05, 1.21, 5.24], [7.64, 6.89, 0.73], [4.65, 8.74, 3.04]], "Hf": [[6.37, 11.4, 1.92], [3.34, 10.84, 11.19], [8.68, 4.34, 7.02], [10.4, 11.24, 4.03], [0.68, 2.77, 2.79], [1.69, 10.67, 2.73], [3.74, 4.74, 3.89], [1.76, 9.27, 5.49], [10.83, 2.27, 5.73], [6.53, 6.21, 4.71], [9.08, 10.23, 1.35], [10.26, 8.01, 5.93], [8.07, 2.2, 0.76], [10.49, 3.56, 10.7], [1.14, 5.19, 0.86], [6.79, 4.23, 10.29], [11.29, 0.52, 10.62], [2.2, 6.56, 7.14], [5.34, 4.55, 7.44], [0.25, 11.31, 7.12], [0.44, 5.27, 5.01], [11.07, 8.03, 2.79], [7.93, 7.38, 8.32], [11.0, 6.02, 8.72], [5.52, 1.73, 8.85], [9.24, 4.78, 3.59]], "O": [[8.62, 11.37, 3.04], [0.12, 2.3, 9.76], [1.46, 11.48, 11.13], [4.32, 2.91, 3.64], [9.85, 4.29, 8.82], [2.27, 4.33, 2.42], [3.07, 10.31, 4.19], [5.87, 4.8, 0.31], [7.0, 6.11, 9.69], [7.06, 3.6, 8.1], [4.57, 2.63, 7.19], [0.7, 1.69, 6.94], [8.75, 8.76, 6.99], [2.63, 4.99, 11.26], [8.58, 4.0, 11.34], [10.74, 1.71, 3.73], [1.14, 7.15, 8.76], [10.3, 4.26, 5.45], [2.63, 9.77, 1.27], [11.47, 5.36, 10.67], [10.13, 10.51, 11.25], [11.17, 10.35, 2.27], [6.29, 8.1, 4.97], [1.19, 8.71, 3.58], [3.15, 8.18, 6.42], [6.33, 0.27, 7.82], [10.46, 6.67, 4.21], [10.99, 11.23, 8.88], [2.18, 10.77, 6.95], [6.47, 1.84, 1.91], [5.8, 11.29, 3.8], [0.22, 3.36, 0.83], [8.66, 3.3, 2.44], [6.95, 6.01, 6.96], [10.13, 0.22, 5.95], [9.72, 8.28, 1.34], [6.79, 8.82, 8.93], [11.52, 9.38, 6.62], [9.69, 7.4, 9.45], [9.9, 9.21, 4.33], [6.81, 2.1, 10.52], [0.7, 7.24, 5.8], [7.14, 9.46, 1.54], [3.56, 9.21, 10.18], [0.64, 7.04, 1.44], [0.74, 11.13, 4.7], [2.47, 5.5, 5.24], [4.72, 11.46, 0.89], [4.92, 3.78, 9.48], [9.7, 6.29, 7.06], [3.78, 5.7, 8.01], [7.91, 0.14, 0.5], [1.82, 1.13, 2.53], [1.06, 3.22, 4.75], [9.05, 2.46, 6.62], [0.71, 5.04, 7.23], [5.15, 4.78, 5.46], [11.28, 4.68, 3.04], [5.01, 6.13, 3.26], [7.92, 6.21, 3.17], [7.85, 4.51, 5.08], [4.06, 0.71, 9.75], [9.91, 1.73, 11.56]]}}, "density": {"method": "The volume that VASP's r²SCAN+rVV10 gave after the learned potential's quench.", "known_error": "It was 4% from the measured density (root mean square) in 45 oxide glasses and dense films.", "g_per_cm3": 7.65}, "thermal_conductivity": {"method": "Calculated by the harmonic theory of Allen and Feldman, in r²SCAN+rVV10 without spin, by our plane-wave PAW DFT code. That relaxed the cell's atoms again at its volume, to 0.003 eV/Å, and found its force constants by perturbation theory, at 500 eV and Γ. They were interpolated to 4×4×4 wavevectors, with the long-ranged forces of the Born charges. A mode's diffusivity sums its couplings to the others by the heat flux, and we gave that sum's delta function a Gaussian's standard deviation of 0.93 meV, which is four spacings of the lower half of the modes. The modes have Bose–Einstein statistics, and the structure is frozen at every temperature. Anharmonicity, the long free paths of sound waves, any electrons' heat and a film's interfaces are left out.", "known_error": "It usually reads low, and it failed its check on films. For about 55 bulk oxide glasses at room temperature, it gave a median 0.8 of the measured value, and 0.65 to 1.1 for eight in ten. About a quarter of those were measured as diffusivities, which we multiplied by our own heat capacities. For 19 oxide and nitride films the median was 0.8 too, but that range was 0.5 to 1.6, and it predicted the changes between one laboratory's films no better than assuming none. In–Zn and In–Ga–Zn oxides read 0.45 to 0.75, and no oxide of Hf or Zr could be checked. Other temperatures are nearly unchecked, and the cold values can be much lower still, as Si₃N₄'s was at 100 K.", "at_300_k_w_per_m_k": 0.597, "along_x_y_and_z_at_300_k_w_per_m_k": [0.598, 0.62, 0.574], "by_temperature_w_per_m_k": {"100 K": 0.332, "150 K": 0.432, "200 K": 0.506, "250 K": 0.559, "300 K": 0.597, "400 K": 0.644, "500 K": 0.67, "600 K": 0.686}}, "dielectric_response": {"method": "Perturbation theory in r²SCAN+rVV10 by our DFT code, on a shifted 2×2×2 mesh, with the ions' part from the harmonic modes at Γ. One soft mode can dominate that part in a cell.", "known_error": "These weren't themselves checked against measurements. In 356 oxide cells both constants were a median 2% above those of a method in VASP, whose static constant erred by about 25% against measured oxides. That one was 1.6 to 1.8 times too high for five of nine films with much La or Zr, and only 0.4 to 0.6 of the four highest measured constants, those of Nb₂O₅, SrTa₂O₆, LaLuO₃ and a bismuth borate.", "electronic_dielectric_constant": 3.78, "static_dielectric_constant": 17.3, "mean_born_charges_e": {"Ba": 2.8, "Hf": 4.57, "O": -2.38}}, "run_times": ["r²SCAN+rVV10 relaxation, perturbation theory with a field and Allen–Feldman sums in our DFT code (100 atoms): 948 s on 16 vCPUs (AMD EPYC)."]}